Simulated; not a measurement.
{"formula": "KAlSiO4", "space_group": "P31c", "property": "surface energy and band edges", "of": {"face": "(0 0 0 1)", "terminations": ["Al, with 3 O at 0.52 Å beneath it as cut", "KO, with Si at 1.64 Å beneath it as cut"]}, "method": {"name": "r²SCAN on a slab", "program": "dft"}, "notes": ["The cut breaks 13.1 K–O (2.97 Å) and 4.4 Al–O (1.74 Å) bonds per nm², for the two new faces together.", "The slab's two sides differ, so its energy and stress are their means, and any pair of numbers is in the order of the terminations.", "The slab is bare and stoichiometric. A learned potential (PET-OMat) chose its cut.", "The remaining notes are on the crystal's structure and ground state.", "The gap in r²SCAN is typically 20 to 30% too narrow, by our tests."], "caution": "Some of these results are doubtful; see the notes after them.", "values": {"mean_surface_energy_J_per_m2": null, "ionisation_energy_eV": null, "electron_affinity_eV": null}, "structure": {"cell": {"a": 5.147, "c": 8.774}, "sites": [["K", "2a", 0, 0, 0], ["Al", "2b", "1/3", "2/3", 0.1929], ["Si", "2b", "1/3", "2/3", 0.8107], ["O", "2b", "1/3", "2/3", 0.9951], ["O", "6c", 0.0149, 0.3909, 0.7526]], "relaxed_in": "r²SCAN", "starting_structure": "a measured one from the Crystallography Open Database", "slab": {"atoms": 42, "thickness_A": 26.3, "surface_cell": {"a": 5.15, "b": 5.15, "gamma": 120.0}}}, "ground_state": {"method": "r²SCAN", "program": "dft", "energy_above_hull_meV_per_atom": 0, "magnetic_order": "none"}, "notes_on_the_results": {"notes": ["As cut, the slab has an electric field inside, from a polar cut or from charge that passes between its sides, and it wasn't relaxed. Another termination of this face needn't have one. Such a field tilts a slab's levels, and makes its energy depend on its thickness. So its figures are unreliable, and none is given as a value."], "on_the_method": {"known_error": "None applies, since it gives no value."}}, "run_times": {"this_property": ["The learned potential PET-OMat, first guess at the structure, which DFT may not use (14 atoms): 11 s on 4 vCPUs (AMD EPYC).", "The learned potential PET-OMat, screening and relaxations of candidate slabs, 5 runs (at most 128 atoms): from 1.9 min (1 face) to 14 min (13 faces) on 16 vCPUs (AMD EPYC), summing to 34 min.", "r²SCAN single point, 20 runs: from 8 s (42 atoms, 16 k-points, cell with vacuum) to 7.6 min (140 atoms, 33 k-points, cell with vacuum) on 16 vCPUs (AMD EPYC), summing to 35 min.", "r²SCAN single point, 6 runs: from 7 s (14 atoms, 48 k-points) to 42 s (28 atoms, 56 k-points) on 4 vCPUs (AMD EPYC), summing to 1.8 min.", "r²SCAN relaxation in a fixed cell, 7 runs (cell with vacuum): from 21 s (42 atoms, 8 k-points, 5 steps) to 7.6 min (140 atoms, 14 k-points, 8 steps) on 16 vCPUs (AMD EPYC), summing to 14 min.", "r²SCAN single point with band energies, 2 runs (cell with vacuum): 79 s (70 atoms, 12 k-points, bands at 29 k-points) and 87 s (84 atoms, 9 k-points, bands at 16 k-points) on 16 vCPUs (AMD EPYC).", "r²SCAN single point with band energies (14 atoms, 48 k-points, bands at 1 k-point): 7 s on 4 vCPUs (AMD EPYC).", "HSE06 single point, 2 runs: 11 s (14 atoms, 48 k-points) and 58 s (56 atoms, 4 k-points, cell with vacuum) on 16 vCPUs (AMD EPYC).", "Together these used 23 vCPU-hours.", "These runs were for 6 cuts of its faces together."]}}